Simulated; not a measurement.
{"formula": "Rb2CuMgCl5", "space_group": "Cmc2_1", "property": "band gap", "method": {"name": "HSE06, without phonons or spin–orbit coupling, but for the values that name the coupling", "program": "dft", "known_error": "In our tests on 80 compounds of Cu or Ag, HSE06 missed the measured gap by 0.35 eV on average, and was usually too narrow."}, "notes": ["The remaining notes are on the crystal's structure and ground state.", "r²SCAN binds monovalent Cu in halides too weakly against divalent Cu and the metal, by 0.3 to 0.5 eV for each Cu atom in our tests against measurement. So it makes the real CuCl, CuBr and CuI unstable, and halides with less Cu too stable."], "structure": {"cell": {"a": 3.898, "b": 18.761, "c": 12.812}, "sites": [["Rb", "4a", 0, 0.1168, 0], ["Rb", "4a", 0, 0.1292, 0.3825], ["Cu", "4a", 0, 0.4423, 0.2469], ["Mg", "4a", 0, 0.2075, 0.6769], ["Cl", "4a", 0, 0.0729, 0.6548], ["Cl", "4a", 0, 0.2887, 0.0475], ["Cl", "4a", 0, 0.3053, 0.3103], ["Cl", "4a", 0, 0.3362, 0.6896], ["Cl", "4a", 0, 0.4975, 0.3996]], "relaxed_in": "r²SCAN+rVV10", "starting_structure": "a calculated one from the Alexandria database"}, "values": {"band_gap_eV": 3.88, "gap_type": "direct", "valence_top_at": "Γ", "conduction_bottom_at": "Γ", "least_direct_gap_eV": 3.88, "band_gap_with_spin_orbit_eV": 3.83}, "ground_state": {"method": "r²SCAN+rVV10", "program": "dft", "energy_above_hull_meV_per_atom": 43, "band_gap_eV": 2.51, "magnetic_order": "none"}, "notes_on_the_results": {"notes": ["The gap with spin–orbit coupling is HSE06's, less the 0.05 eV that the coupling takes from the gap in r²SCAN on this structure."]}, "run_times": {"this_property": ["HSE06 single point with band energies (18 atoms, 20 k-points, bands at 2 k-points): 16 s on 16 vCPUs (AMD EPYC).", "r²SCAN single point, 2 runs (18 atoms): 22 s (20 k-points) and 54 s (80 k-points) on 4 vCPUs (Intel Xeon).", "r²SCAN single point with band energies (18 atoms, 20 k-points, bands at 48 k-points): 9 s on 16 vCPUs (AMD EPYC).", "r²SCAN single point with band energies (18 atoms, 20 k-points, bands at 8 k-points): 32 s on 4 vCPUs (Intel Xeon).", "r²SCAN+SOC single point with band energies (18 atoms, 20 k-points, with a search for the band edges over many further k-points): 51 s on 16 vCPUs (AMD EPYC).", "Together these used 27 vCPU-minutes.", "Of these, the runs added for a study of the band edges with spin–orbit coupling (methods run: r²SCAN, r²SCAN+SOC) used 23 vCPU-minutes.", "A calculation may also rest on runs that weren't added for it."]}}